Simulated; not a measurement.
{"formula": "Ca2RhB10", "space_group": "Pbam", "property": "Bader charges", "method": {"name": "r²SCAN, with Bader's analysis of the density", "program": "our DFT code", "known_error": "In our tests on over 100 crystals, our DFT code's and VASP's mean charges of an element differed by 0.01 e in the median, and by about 0.3 e at most, in perchlorates, where our DFT code's match a calculation with all the electrons."}, "notes": ["A Bader charge is not an oxidation state: in a salt it's usually smaller, and in an alloy it also counts how the atoms share the space.", "Our own script averages the atoms' charges, and gives any maximum of the density on a bond between two like atoms of a non-metal or metalloid to those atoms.", "Electrons between the atoms, as in an electride, count as an atom's unless the density has a maximum there."], "structure": {"cell": {"a": 5.701, "b": 11.405, "c": 4.176}, "sites": [["Ca", "4g", 0.2072, 0.365, 0], ["Rh", "2b", 0, 0, 0.5], ["B", "4h", 0.0518, 0.1922, 0.5], ["B", "4h", 0.118, 0.5441, 0.5], ["B", "4h", 0.1421, 0.6976, 0.5], ["B", "8i", 0.2159, 0.1185, 0.1989]], "relaxed_in": "r²SCAN", "starting_structure": "a calculated one from the Alexandria database"}, "values": {"mean_charges_e": {"Ca": 1.52, "Rh": -0.34, "B": -0.27}, "mean_basin_volumes_Å3": {"Ca": 12.4, "Rh": 17.1, "B": 9.4}}, "ground_state": {"method": "r²SCAN", "program": "our DFT code", "energy_above_hull_meV_per_atom": 61, "magnetic_order": "none"}, "run_times": {"this_property": ["Our DFT code, r²SCAN single point with Bader charges (26 atoms, 324 k-points): 22 s on 16 vCPUs (AMD EPYC)."]}}